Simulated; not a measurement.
{"formula": "SrZnSn(PO4)2", "space_group": "P-1", "property": "point defect", "of": {"defect": "Al on Zn's site"}, "method": {"name": "HSE06 supercell at one k-point, with the atoms held where r²SCAN left them after a search in PBEsol, and corrected for its size", "program": "VASP 6.6.1, with our DFT code for the band gap and the permittivities, and pydefect 0.10.1 for the correction"}, "notes": ["Charges from +1 to −1 were calculated, in a supercell of 52 atoms whose images lie 9.5 Å apart. There, at one mean-value k-point, away from Γ, VASP relaxed eleven defect structures with PBEsol, and then, with r²SCAN, the best at each charge that the defect held. A relaxation stops, often at its first step in the second functional, once it is predicted to gain under 4 meV more in the first or 8 meV in the second, and that gain is counted. One that runs out of steps may have up to 50 meV left. The size correction (after Kumagai and Oba) uses a static permittivity of 6.6 to 11.1 by axis.", "VASP then ran HSE06 on three of the defect's structures and on the perfect cell, with the atoms held. Those are the states that were stable in r²SCAN or might become so, and the hybrid hasn't tested any other charge. The valence-band top is the perfect cell's highest level, moved by r²SCAN's step from its k-point to the true top, and the gap of 4.5 eV is HSE06's by our DFT code. These values leave out spin–orbit coupling, which hardly changes the ground state's gap.", "Only the nearest neighbours are listed, so longer bonds may be left out.", "The remaining notes are on the crystal's structure and ground state.", "The gap in r²SCAN is typically 20 to 30% too narrow, by our tests."], "caution": "Some of these results are doubtful; see the notes after them.", "values": {"host_band_gap_eV": 4.52, "stable_charges": [1, 0, -1], "transition_levels": [{"charges": "+1/0", "above_valence_band_eV": 3.66, "below_conduction_band_eV": 0.86}, {"charges": "0/-1", "above_valence_band_eV": 3.88, "below_conduction_band_eV": 0.65}]}, "structure": {"cell": {"a": 5.343, "b": 8.291, "c": 9.474, "alpha": 109.89, "beta": 106.34, "gamma": 93.36}, "sites": [["Sr", "2i", 0.1144, 0.2622, 0.5089], ["Zn", "2i", 0.399, 0.6959, 0.8895], ["Sn", "2i", 0.0083, 0.8383, 0.1144], ["P", "2i", 0.1807, 0.5184, 0.245], ["P", "2i", 0.4513, 0.9776, 0.7365], ["O", "2i", 0.0516, 0.6052, 0.9014], ["O", "2i", 0.1328, 0.7083, 0.2697], ["O", "2i", 0.1704, 0.4918, 0.3937], ["O", "2i", 0.2441, 0.0419, 0.6331], ["O", "2i", 0.3048, 0.8215, 0.7501], ["O", "2i", 0.3061, 0.0676, 0.3169], ["O", "2i", 0.4473, 0.4982, 0.2125], ["O", "2i", 0.4055, 0.8735, 0.0958]], "relaxed_in": "r²SCAN", "starting_structure": "a calculated one from the Alexandria database"}, "ground_state": {"method": "r²SCAN", "program": "our DFT code", "energy_above_hull_meV_per_atom": 38, "magnetic_order": "none"}, "notes_on_the_results": {"notes": ["As the Fermi level rises through the gap, the defect's charge goes from +1 to 0, then −1. (+1/0) lies 3.66 eV above the valence-band top and 0.86 eV below the conduction-band bottom. (0/−1) lies 3.88 eV above the valence-band top and 0.65 eV below the conduction-band bottom.", "Counting from the valence-band top, the study from r²SCAN's energies, in the same gap, has (+1/0) at 2.95 eV; (0/−1) unsettled at 4.44 eV. That study's energy at a charge of 0 isn't plain r²SCAN's, whose self-interaction tends to spread a carrier. The trapped electron's energy is taken from its orbital, as calculated in the same structure without that carrier.", "At a charge of +1, it has 4 O at 1.75 to 1.77 Å, where Zn had 4 O at 1.92 to 2.01 Å. At a charge of 0, with one unpaired electron and 71% of the atoms' spin on one Sn and one Zn, it has 4 O at 1.75 to 1.78 Å, where Zn had 4 O at 1.92 to 2.01 Å. At a charge of −1, it has 4 O at 1.81 to 2.00 Å, where Zn had 4 O at 1.92 to 2.01 Å.", "With self-interaction taken out, the study in r²SCAN traps an electron 1.57 eV from the conduction-band bottom, at a charge of 0. Methods can differ by half an eV or more on such a carrier, even on one structure.", "The charge 0 is stable by only 0.11 eV, which is within this method's error, so it may not be stable at all. In the study in r²SCAN, the last electron at a charge of −1 is bound hardly more deeply, if at all, than one that traps itself in the perfect crystal, which gains 1.11 eV with its self-interaction avoided. So it may belong or pass to the host, and that charge may not be stable. HSE06 often makes so wide a gap too narrow, by a few tenths of an eV or, in the widest, by over 2 eV, so levels may lie further from one edge or both than is given, and one just inside the true gap may be missed."], "on_the_method": {"known_error": "Twenty donors' levels were 0.13 eV from measured ones on average, but the eight deeper than 0.1 eV were 0.3 off and the worst 1.2."}}, "run_times": {"this_property": ["Our DFT code, r²SCAN single point (26 atoms, 36 k-points): 8 s on 16 vCPUs (Intel Xeon).", "Our DFT code, HSE06 single point with band energies (26 atoms, 16 k-points, bands at 2 k-points): 76 s on 16 vCPUs (AMD EPYC).", "Our DFT code, r²SCAN single point with band energies (26 atoms, 54 k-points, bands at 4 k-points): 6 s on 16 vCPUs (AMD EPYC).", "Our DFT code, r²SCAN DFPT Γ-point phonons, permittivity and Born charges with their ground state (26 atoms, 36 k-points, further k-points of its own for the field's response): 1.9 min on 16 vCPUs (Intel Xeon).", "pydefect, finite-size charge corrections, 19 runs: 2 to 3 s each on 4 vCPUs, summing to 46 s.", "Its runs, timed or not, include those on the perfect crystal, and the semilocal search for the defect's structures."]}}